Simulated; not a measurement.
{"formula": "Sr3Ta2VO9", "space_group": "P-3m1", "property": "relaxed structure and formation energy", "method": {"name": "r²SCAN+U (U = 1 eV on V)", "program": "dft", "known_error": "On oxides and halides with a U in our tests, it missed measured formation enthalpies by 0.03 eV per atom and volumes by 1% on average. Its competing phases and elements may have used any of our builds. Put on one zero, their energies agreed within 0.13 meV per atom in nine of ten, but about one magnetic run in fifty ended in another state."}, "notes": ["The values with spin–orbit coupling rest on a further run, with no atom moved and the spins started along c. All the others leave it out.", "The hull is built from a list of measured and predicted phases of these elements, in the same method. Most of those were relaxed by a learned potential and then loosely by DFT, which in a few left the potential's cell as it was.", "The energies of the metals with a U, and of O₂, F₂ and Cl₂, each have a shift that is fitted to measured formation enthalpies.", "A label such as Sr1 counts that element's sites, in the structure's order.", "The formation energy is relative to fcc Sr (ferromagnetic in r²SCAN, unlike the real metal; the moments lower that metal by about 8 meV per Sr atom), bcc Ta, V's fitted energy and O₂'s fitted energy.", "Our list of phases has no other structure of this formula, so none was compared.", "Its gap is called direct or indirect in the zone of the magnetic cell, which is twice as large as the crystal's primitive cell and folds its bands.", "In our tests on oxides, the gap in r²SCAN with a U missed measured ones by 0.5 eV on average, and was about as often too wide as too narrow.", "r²SCAN+U can choose the wrong magnetic order, or give one to a crystal that really has none."], "caution": "Some of these results are doubtful; see the notes after them.", "structure": {"cell": {"a": 5.664, "c": 6.97}, "sites": [["Sr", "1a", 0, 0, 0], ["Sr", "2d", "1/3", "2/3", 0.3393], ["Ta", "2d", "1/3", "2/3", 0.8236], ["V", "1b", 0, 0, 0.5], ["O", "3e", 0.5, 0, 0], ["O", "6i", 0.1694, 0.8306, 0.6724]], "relaxed_in": "r²SCAN+U (U = 1 eV on V)", "before_relaxation": {"source": "a calculated one from the Alexandria database", "space_group": "P-3m1", "cell": {"a": 5.734, "c": 7.064}, "sites": [["Sr", "1a", 0, 0, 0], ["Sr", "2d", "1/3", "2/3", 0.3391], ["Ta", "2d", "1/3", "2/3", 0.8247], ["V", "1b", 0, 0, 0.5], ["O", "3e", 0.5, 0, 0], ["O", "6i", 0.1702, 0.8298, 0.6744]]}}, "values": {"formation_energy_eV_per_atom": -3.287, "energy_above_hull_meV_per_atom": 0, "band_gap_eV": 0.93, "gap_is_direct": false, "least_direct_gap_eV": 1.22, "density_g_per_cm3": 7.03, "volume_Å3_per_atom": 12.91, "magnetic_order": "antiferromagnetic", "kind_of_order_is_decided_in_this_method": true, "net_moment_μB_per_formula_unit": 0.0, "formation_energy_with_spin_orbit_eV_per_atom": -3.285, "band_gap_with_spin_orbit_eV": 0.91, "dimensions_of_bonding": 3, "is_polar": false, "nearest_neighbours_Å": {"Ta–O": 1.92, "V–O": 2.05, "Sr–O": 2.82}, "neighbours": {"Sr1": "12 O (6 at 2.82 and 6 at 2.83 Å) [SrO₁₂ cuboctahedron]", "Sr2": "12 O (3 at 2.82, 6 at 2.83 and 3 at 2.88 Å) [SrO₁₂ cuboctahedron]", "Ta": "6 O (3 at 1.92 and 3 at 2.05 Å) [TaO₆ octahedron]", "V": "6 O at 2.05 Å [VO₆ octahedron]", "O1": "2 Ta at 2.05 Å (180° apart) and 4 Sr (2 at 2.83 and 2 at 2.88 Å)", "O2": "1 Ta at 1.92 Å, 1 V at 2.05 Å (Ta–O–V 177°) and 4 Sr (2 at 2.82 and 2 at 2.83 Å)"}, "shortest_distances_of_other_pairs_Å": {"Sr–Ta": 3.38, "Sr–V": 3.46, "Sr–Sr": 3.96, "Ta–V": 3.97}, "lowest_mixture_of_other_formulas": [{"formula": "Sr5Ta4O15", "space_group": "P-3c1", "share_of_atoms": 0.533, "formation_energy_eV_per_atom": -3.421, "structure_is_from": "the Materials Project"}, {"formula": "Sr2TaVO6", "space_group": "I4/m", "share_of_atoms": 0.444, "formation_energy_eV_per_atom": -3.248, "structure_is_from": "the Materials Project"}, {"formula": "V", "share_of_atoms": 0.022}], "energy_above_that_mixture_meV_per_atom": -18}, "notes_on_the_results": {"notes": ["A learned potential took the relaxation's first steps, and DFT finished it. Its relaxation looked for no distortion of lower symmetry, except any that an order of spins or orbitals brings. A separate calculation of its harmonic phonons, in the same method, gave an imaginary mode. That may mean that the crystal would distort at 0 K, but in a metal or a magnet it can also be only an error of that calculation. These values are for the structure as given.", "Through its 12 O, Sr1 shares faces with 6 Sr, 6 Ta and 2 V, and corners with 12 Sr. Through its 12 O, Sr2 shares faces with 6 Sr, 5 Ta and 3 V, and corners with 12 Sr. Through its 6 O, Ta shares faces with 8 Sr, and corners with 3 Ta (Ta–O–Ta 180°) and 3 V. Through its 6 O, V shares faces with 8 Sr, and corners with 6 Ta.", "The relaxed crystal is itself among the listed phases, one from Alexandria.", "The lowest calculated mixture of competing phases rests on the fitted energy of V, with which that metal's compounds are usually off by 0.1 eV for each of its atoms, and seldom by over 0.3. Alloys and other metal-rich compounds of V are left out in r²SCAN+U, and one of them might lower the mixture.", "A non-collinear magnetic order, of which none was calculated, is likely to be lower.", "Occupations of the d shells' natural orbitals, out of 1 for each spin, with U = 1 eV on V: V, majority 0.92, 0.90 × 2, 0.18 × 2 and minority 0.16, 0.15, 0.06 × 3."]}, "run_times": {"relaxation_and_ground_state": ["The learned potential PET-OMat, first guess at the structure, which DFT may not use (15 atoms): 9 s on 4 vCPUs (AMD EPYC).", "r²SCAN+U single point, 5 runs (15 atoms): from 14 s (5×5×5 k-mesh, light settings) to 22 s (5×5×5 k-mesh, spin-polarised, light settings) on 4 vCPUs (AMD EPYC), summing to 85 s.", "r²SCAN+U single point, 6 runs (spin-polarised): from 9 s (15 atoms, 288 k-points) to 25 s (30 atoms, 72 k-points, light settings) on 16 vCPUs (AMD EPYC), summing to 98 s.", "r²SCAN+U relaxation, 4 runs: from 9 s (15 atoms, 288 k-points, 3 steps) to 27 s (30 atoms, 48 k-points, spin-polarised, 5 steps) on 16 vCPUs (AMD EPYC), summing to 61 s.", "r²SCAN+U single point with band energies, 3 runs (30 atoms, spin-polarised): from 20 s (36 k-points, bands at 14 k-points) to 68 s (96 k-points, bands at 117 k-points) on 16 vCPUs (AMD EPYC), summing to 2.1 min.", "r²SCAN+U+SOC single point with band energies (30 atoms, 36 k-points, bands at 14 k-points): 5.5 min on 16 vCPUs (AMD EPYC).", "Together these used 2.8 vCPU-hours."]}}